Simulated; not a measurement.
{"formula": "TaFePt2", "space_group": "P4/mmm", "property": "Bader charges", "method": {"name": "r²SCAN, with Bader's analysis of the density", "program": "our DFT code", "known_error": "In our tests on over 100 crystals, our DFT code's and VASP's mean charges of an element differed by 0.01 e in the median, and by about 0.3 e at most, in perchlorates, where our DFT code's match a calculation with all the electrons."}, "notes": ["A Bader charge is not an oxidation state: in a salt it's usually smaller, and in an alloy it also counts how the atoms share the space.", "Our own script averages the atoms' charges, and gives any maximum of the density on a bond between two like atoms of a non-metal or metalloid to those atoms.", "Electrons between the atoms, as in an electride, count as an atom's unless the density has a maximum there.", "The values leave out spin–orbit coupling.", "The remaining notes are on the crystal's structure and ground state.", "r²SCAN puts the magnetic metals Cr, Fe and Co too low in energy beside many of their compounds, so one that has been made can seem unstable, most of all where that element is among its competing phases.", "r²SCAN can give a metal moments that are too large, or that the real one lacks, and can choose the wrong order."], "caution": "The crystal's structure or ground state is in some doubt; see the notes after the results.", "values": {"mean_charges_e": {"Ta": 1.55, "Fe": 0.38, "Pt": -0.96}, "mean_basin_volumes_Å3": {"Ta": 12.5, "Fe": 10.9, "Pt": 17.9}}, "structure": {"cell": {"a": 3.871, "c": 3.958}, "sites": [["Ta", "1a", 0, 0, 0], ["Fe", "1c", 0.5, 0.5, 0], ["Pt", "2e", 0, 0.5, 0.5]], "relaxed_in": "r²SCAN", "starting_structure": "a calculated one from the Alexandria database"}, "ground_state": {"method": "r²SCAN", "program": "our DFT code", "energy_above_hull_meV_per_atom": 97, "magnetic_order": "antiferromagnetic"}, "notes_on_the_results": {"notes": ["The remaining notes are on the crystal's structure and ground state.", "Another structure of this formula, one from Alexandria in space group I4/mmm, lies 96 meV per atom below the crystal."]}, "run_times": {"this_property": ["Our DFT code, r²SCAN single point with Bader charges (8 atoms, 810 k-points, spin-polarised): 84 s on 4 vCPUs (Intel Xeon)."]}}